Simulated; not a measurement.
{"formula": "RbCdAlF6", "space_group": "Imma", "property": "electric field gradients and quadrupole couplings", "method": {"name": "r²SCAN", "program": "dft", "known_error": "In our tests on 74 crystals, 83 quadrupole couplings of various elements lay typically 10% from the measured ones, and within 25% four times in five, though small ones can be far off."}, "notes": ["The gradients are for atoms at rest. Vzz is the tensor's principal value of largest size. A coupling is the size of eQVzz/h, for the isotope's tabulated quadrupole moment Q (Stone, IAEA, INDC(NDS)-0833, 2021). A site's number counts its element's sites in the structure's order.", "The remaining notes are on the crystal's structure and ground state.", "The gap of a halide in r²SCAN is typically 25 to 35% too narrow, by our tests."], "caution": "Some of these results are doubtful; see the notes after them.", "structure": {"cell": {"a": 7.183, "b": 7.478, "c": 9.969}, "sites": [["Rb", "4e", 0, 0.25, 0.5988], ["Cd", "4a", 0, 0, 0], ["Al", "4c", 0.25, 0.25, 0.25], ["F", "4e", 0, 0.25, 0.237], ["F", "4e", 0, 0.25, 0.89], ["F", "16j", 0.2422, 0.0807, 0.3777]], "relaxed_in": "r²SCAN", "starting_structure": "a calculated one from the Alexandria database"}, "values": {"sites": {"Rb": {"Vzz_1e21_V_per_m2": 1.2, "asymmetry": 0.11, "isotope": "87Rb", "quadrupole_coupling_size_MHz": 3.87, "highest_NQR_line_MHz": 1.94}, "Cd": {"Vzz_1e21_V_per_m2": 10.2, "asymmetry": 0.66}, "Al": {"Vzz_1e21_V_per_m2": 1.56, "asymmetry": 0.05, "Vzz_axis": "along a (towards a neighbouring F)", "isotope": "27Al", "quadrupole_coupling_size_MHz": 5.53, "highest_NQR_line_MHz": 1.66}, "F1": {"Vzz_1e21_V_per_m2": 10.4, "asymmetry": 0.1}, "F2": {"Vzz_1e21_V_per_m2": 6.16, "asymmetry": 0.91}, "F3": {"Vzz_1e21_V_per_m2": 6.26, "asymmetry": 0.67}}}, "ground_state": {"method": "r²SCAN", "program": "dft", "energy_above_hull_meV_per_atom": 8, "magnetic_order": "none"}, "notes_on_the_results": {"notes": ["Among the atoms of Al, Vzz lies along 2 different directions.", "By Löwdin's projections, Al's p orbital along the axis of Vzz holds 0.37 electrons, and the two across it 0.38 each on average. These counts move charge from anions to cations, so they compare only between sites with like neighbours, and to about 0.03 electron. In our tests an imbalance of under 0.2 electron followed the gradient poorly.", "Where the asymmetry is near 1, Vzz's sign and axis say little.", "The remaining notes are on the crystal's structure and ground state.", "The crystal lies 8 meV per atom above another structure of this formula, one built by analogy with a form of RbCuAlF₆, in space group Pnma."]}, "run_times": {"this_property": ["r²SCAN single point with electric field gradients (18 atoms, 144 k-points): 20 s on 4 vCPUs (Intel Xeon).", "r²SCAN single point (18 atoms, 144 k-points): 26 s on 4 vCPUs (Intel Xeon).", "Together these used 3.1 vCPU-minutes."]}}